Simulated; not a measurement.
{"formula": "FeRh5Zn2B2", "space_group": "P4/mbm", "property": "Bader charges", "method": {"name": "r²SCAN, with Bader's analysis of the density", "program": "our DFT code", "known_error": "In our tests on over 100 crystals, our DFT code's and VASP's mean charges of an element differed by 0.01 e in the median, and by about 0.3 e at most, in perchlorates, where our DFT code's match a calculation with all the electrons."}, "notes": ["Sites are numbered by element in the order of the structure's list, and are given only where an element's atoms differ by 0.05 e or more.", "A Bader charge is not an oxidation state: in a salt it's usually smaller, and in an alloy it also counts how the atoms share the space.", "Our own script averages the atoms' charges, and gives any maximum of the density on a bond between two like atoms of a non-metal or metalloid to those atoms.", "Electrons between the atoms, as in an electride, count as an atom's unless the density has a maximum there.", "The remaining notes are on the crystal's structure and ground state.", "r²SCAN puts the magnetic metals Cr, Fe and Co too low in energy beside many of their compounds, so one that has been made can seem unstable, most of all where that element is among its competing phases.", "r²SCAN can give a metal moments that are too large, or that the real one lacks, and can choose the wrong order."], "structure": {"cell": {"a": 9.264, "c": 2.864}, "sites": [["Fe", "2a", 0, 0, 0], ["Rh", "2c", 0, 0.5, 0.5], ["Rh", "8j", 0.0728, 0.2136, 0.5], ["Zn", "4g", 0.177, 0.677, 0], ["B", "4g", 0.3732, 0.8732, 0]], "relaxed_in": "r²SCAN", "starting_structure": "a calculated one from the Alexandria database"}, "values": {"mean_charges_e": {"Fe": 0.62, "Rh": -0.43, "Zn": 0.66, "B": 0.1}, "charges_of_unlike_sites_e": {"Rh1": -0.32, "Rh2": -0.45}, "mean_basin_volumes_Å3": {"Fe": 10.2, "Rh": 15.5, "Zn": 11.1, "B": 6.5}}, "ground_state": {"method": "r²SCAN", "program": "our DFT code", "energy_above_hull_meV_per_atom": 66, "magnetic_order": "antiferromagnetic"}, "run_times": {"this_property": ["Our DFT code, r²SCAN single point with Bader charges (40 atoms, 176 k-points, spin-polarised): 2.1 min on 16 vCPUs (Intel Xeon)."]}}